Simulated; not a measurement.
{"material": "amorphous Si₈₇K₁₃ oxide", "family": "silicate glasses and oxynitrides", "design": {"base": "Si", "second": "K", "second_percent": 13, "third": null, "third_percent": 0, "fourth": null, "fourth_percent": 0, "nitrogen": 0}, "nominal_atomic_percent": {"K": 4.63, "O": 64.35, "Si": 31.02}, "method": "One cell of this glass, which learned potentials quenched from the melt and DFT then relaxed. One cell's values scatter about the glass's. Springs kept the hot anions from pairing. So fast a quench leaves more disorder than a real glass has, and the composition may really crystallise or unmix. VASP then calculated the cells in r²SCAN+rVV10 at one k-point, without spin. A cell counts as relaxed if no force is over 0.15 eV/Å. A learned potential proposes how the ions follow a strain or a field, and directions in which it slides are pinned. That can leave one cell's modulus a fifth too high. The moduli are Voigt's averages, an upper bound. Neighbours are counted within 1.32 times the cation's usual distance to its three nearest anions, and their means are over the cations. The mean bond length averages each kind of bond's median. The formation energy is from the elements' crystals and molecules, whose runs had their own cutoff and k-meshes, with no correction. The electrons' responses are plain r²SCAN's. The spectrum is of independent electrons on a finer mesh, with the empty bands raised by HSE06's shift. Tauc's line is fitted where α is 30,000 to 200,000 per cm, and no gap is given where it ends well below the cells' lowest transitions. The index is at 633 nm, from ε∞ in a finite field, with that spectrum's dispersion.", "check_against_measurements": {"summary": "Against measurements on dense films and bulk glasses of oxides and oxynitrides, this method's mean error, and its root-mean-square error in a change, were: density 1% low and 5% (45 cases); Young's modulus 18% low and 21% (29 cases); index 1% high and 3% (34 cases); dielectric constant κ 3% low and 37% (76 cases); Tauc gap 13% low and 23% (31 cases, and 1 with no value). Over amorphous materials of all sorts, they were 1% high and 2% for 50 bond lengths, and 1% high and 13% for 53 coordination numbers. No formation energy or thermal conductivity was compared.", "properties": {"density": {"bar": "met", "least_change_taken_as_resolved": "12%"}, "Young's modulus": {"bar": "missed, with an error in a change of 21% (23% among films), against a bar of 11% and 64% for predicting no change", "least_change_taken_as_resolved": "26%"}, "refractive index": {"bar": "missed, with an error in a change of 4.1% among films, against a bar of 3.5% and 19% for predicting no change", "least_change_taken_as_resolved": "7%"}, "dielectric constant κ": {"bar": "missed, with an error in a change of 37% (45% among films), against a bar of 15% and 90% for predicting no change", "least_change_taken_as_resolved": "45%"}, "Tauc gap": {"bar": "missed, with an error in a change of 23%, against a bar of 9% and 39% for predicting no change", "least_change_taken_as_resolved": "26%"}, "mean bond length": {"bar": "missed, with an error in a change of 2.7% among films, against a bar of 2% and 22% for predicting no change", "least_change_taken_as_resolved": "4%"}, "mean coordination number": {"bar": "missed, with an error in a change of 13% (15% among films), against a bar of 10% and 69% for predicting no change", "least_change_taken_as_resolved": "17%"}}}, "atoms_in_the_cell": {"K": 6, "O": 65, "Si": 31}, "density_g_per_cm3": 2.107, "youngs_modulus_gpa": 45.772, "mean_coordination": 4.351, "mean_bond_length_angstrom": 1.937, "formation_energy_ev_per_atom": -2.924, "bulk_modulus_gpa": 30.572, "shear_modulus_gpa": 18.302, "failures": [], "structure_from_the_learned_potential": {"cubic_cell_side_angstrom": 11.915, "positions_angstrom": {"K": [[5.442, 0.896, 10.413], [0.596, 11.536, 2.276], [2.179, 10.909, 8.273], [10.268, 2.734, 3.538], [8.673, 7.654, 1.284], [4.626, 10.274, 1.668]], "O": [[11.092, 0.299, 4.524], [0.083, 5.603, 4.841], [8.124, 4.193, 10.666], [4.204, 6.804, 6.528], [8.64, 1.695, 10.488], [4.598, 10.519, 10.932], [6.12, 10.955, 7.345], [6.915, 0.658, 1.178], [10.93, 8.881, 11.229], [2.445, 2.867, 7.29], [3.993, 4.808, 8.038], [7.349, 1.272, 7.81], [1.3, 3.319, 11.271], [7.474, 0.29, 5.39], [9.367, 11.76, 0.394], [3.621, 8.038, 10.857], [0.609, 7.968, 5.91], [0.471, 4.404, 2.603], [7.662, 2.055, 3.369], [4.478, 5.266, 2.156], [3.732, 3.44, 0.389], [8.5, 2.774, 0.997], [9.426, 4.739, 8.448], [2.647, 6.982, 8.711], [6.582, 2.703, 5.747], [4.548, 7.24, 3.955], [0.929, 1.095, 6.375], [10.38, 9.217, 8.572], [0.06, 6.989, 2.169], [8.708, 10.917, 7.369], [7.557, 11.255, 10.872], [7.362, 6.248, 9.273], [10.435, 6.823, 9.659], [1.16, 8.958, 3.474], [11.239, 11.32, 7.214], [3.096, 0.23, 2.773], [11.781, 5.334, 0.221], [5.507, 8.886, 5.957], [9.871, 5.32, 2.137], [1.06, 10.557, 5.543], [1.088, 9.121, 0.937], [7.423, 9.938, 1.453], [4.975, 2.344, 7.848], [3.76, 2.846, 2.973], [10.565, 3.181, 11.339], [1.263, 3.276, 4.874], [2.998, 8.861, 5.345], [1.856, 5.689, 6.66], [5.985, 3.124, 1.589], [2.563, 5.449, 3.933], [6.052, 8.234, 10.49], [3.221, 1.553, 5.157], [11.835, 4.657, 9.528], [7.067, 8.547, 8.074], [2.85, 5.442, 10.822], [9.996, 11.581, 9.57], [1.12, 7.478, 10.806], [5.384, 1.013, 3.943], [4.574, 9.23, 8.559], [7.031, 3.872, 8.19], [8.559, 8.393, 10.311], [1.2, 10.186, 10.37], [11.287, 6.113, 7.311], [3.413, 2.989, 9.799], [2.721, 7.318, 2.072]], "Si": [[3.584, 6.308, 3.013], [3.684, 3.247, 8.222], [7.761, 11.213, 0.652], [7.444, 11.794, 6.958], [4.685, 9.123, 10.256], [8.992, 0.129, 10.721], [7.256, 7.845, 9.528], [2.811, 3.847, 11.056], [11.376, 5.5, 1.804], [10.129, 8.371, 9.934], [7.973, 4.772, 9.148], [10.102, 10.76, 8.17], [8.968, 3.002, 11.378], [4.477, 3.672, 1.804], [2.558, 6.97, 10.332], [1.424, 9.086, 5.06], [5.797, 9.372, 7.49], [3.789, 1.322, 3.636], [10.777, 5.582, 8.725], [11.904, 11.801, 5.783], [1.959, 2.211, 5.887], [6.511, 2.595, 7.373], [11.836, 4.144, 11.079], [7.238, 2.127, 1.783], [1.148, 4.66, 4.045], [0.682, 9.02, 11.241], [6.744, 1.515, 4.614], [0.472, 6.386, 6.193], [3.169, 6.079, 7.501], [1.252, 8.049, 2.129], [4.319, 7.944, 5.407]]}}, "structure_relaxed_by_dft": {"cubic_cell_side_angstrom": 11.914, "positions_angstrom": {"K": [[5.416, 0.92, 10.467], [0.579, 11.559, 2.259], [2.205, 10.966, 8.278], [10.256, 2.778, 3.564], [8.697, 7.647, 1.334], [4.608, 10.267, 1.668]], "O": [[11.072, 0.315, 4.524], [0.076, 5.586, 4.837], [8.115, 4.191, 10.666], [4.203, 6.816, 6.528], [8.64, 1.693, 10.484], [4.592, 10.524, 10.929], [6.115, 10.962, 7.361], [6.905, 0.662, 1.166], [10.931, 8.885, 11.229], [2.448, 2.859, 7.296], [3.999, 4.808, 8.026], [7.362, 1.276, 7.808], [1.3, 3.306, 11.283], [7.466, 0.271, 5.39], [9.35, 11.747, 0.392], [3.62, 8.031, 10.856], [0.606, 7.962, 5.895], [0.498, 4.402, 2.59], [7.67, 2.04, 3.37], [4.479, 5.266, 2.161], [3.742, 3.439, 0.393], [8.503, 2.773, 0.997], [9.433, 4.738, 8.457], [2.634, 6.974, 8.71], [6.572, 2.692, 5.743], [4.546, 7.249, 3.956], [0.934, 1.093, 6.365], [10.387, 9.209, 8.567], [0.063, 6.985, 2.163], [8.707, 10.912, 7.379], [7.541, 11.255, 10.857], [7.362, 6.25, 9.275], [10.437, 6.819, 9.669], [1.161, 8.954, 3.468], [11.239, 11.324, 7.213], [3.083, 0.217, 2.787], [11.789, 5.334, 0.216], [5.506, 8.901, 5.955], [9.885, 5.289, 2.136], [1.048, 10.558, 5.534], [1.093, 9.125, 0.93], [7.393, 9.929, 1.44], [4.981, 2.338, 7.862], [3.758, 2.842, 2.978], [10.565, 3.183, 11.327], [1.283, 3.274, 4.87], [2.994, 8.868, 5.346], [1.857, 5.687, 6.65], [5.994, 3.13, 1.604], [2.561, 5.469, 3.942], [6.046, 8.236, 10.485], [3.24, 1.551, 5.168], [11.854, 4.663, 9.525], [7.063, 8.548, 8.071], [2.839, 5.438, 10.829], [9.998, 11.573, 9.572], [1.114, 7.478, 10.809], [5.387, 1.01, 3.926], [4.564, 9.218, 8.555], [7.032, 3.878, 8.182], [8.56, 8.402, 10.306], [1.203, 10.182, 10.348], [11.286, 6.119, 7.312], [3.409, 2.996, 9.799], [2.721, 7.316, 2.063]], "Si": [[3.586, 6.313, 3.013], [3.689, 3.248, 8.224], [7.742, 11.206, 0.642], [7.445, 11.79, 6.965], [4.679, 9.124, 10.255], [8.984, 0.123, 10.716], [7.254, 7.848, 9.528], [2.811, 3.842, 11.065], [11.388, 5.491, 1.798], [10.131, 8.369, 9.934], [7.972, 4.773, 9.148], [10.107, 10.754, 8.17], [8.968, 3.001, 11.375], [4.481, 3.668, 1.811], [2.552, 6.966, 10.331], [1.421, 9.089, 5.054], [5.792, 9.377, 7.493], [3.79, 1.315, 3.639], [10.785, 5.584, 8.728], [11.895, 11.806, 5.78], [1.971, 2.206, 5.888], [6.514, 2.593, 7.373], [11.841, 4.14, 11.073], [7.243, 2.125, 1.784], [1.157, 4.656, 4.043], [0.682, 9.024, 11.233], [6.744, 1.5, 4.612], [0.468, 6.38, 6.186], [3.168, 6.081, 7.495], [1.253, 8.05, 2.119], [4.32, 7.957, 5.407]]}}, "run_times": ["melt and quench on the learned potential PET-MAD-S 1.6 (with VASP's single points, to correct its pressure), 6 runs (99 to 102 atoms): 6,713 to 7,919 s each on 4 vCPUs (AMD EPYC).", "r²SCAN+rVV10 relaxation in VASP, 6 runs (99 to 102 atoms): 317 to 1,344 s each on 16 vCPUs (AMD EPYC, Intel Xeon).", "r²SCAN response to a field in VASP, 4 runs (99 to 102 atoms): 854 to 1,623 s each on 16 vCPUs (AMD EPYC, Intel Xeon).", "r²SCAN response to a field in VASP (again, by damped steps, as the Born charges had missed their sum rule), 4 runs (99 to 102 atoms): 1,215 to 3,029 s each on 16 vCPUs (AMD EPYC, Intel Xeon).", "r²SCAN+rVV10 force constants in VASP, 4 runs (99 to 102 atoms): 513 to 680 s each on 16 vCPUs (AMD EPYC).", "r²SCAN+rVV10 elastic constants in VASP, 6 runs (99 to 102 atoms): 874 to 1,352 s each on 16 vCPUs (AMD EPYC, Intel Xeon).", "HSE06 levels in VASP, 4 runs (99 to 102 atoms): 148 to 213 s each on 16 vCPUs (AMD EPYC).", "r²SCAN optical spectrum in VASP, 4 runs (99 to 102 atoms): 396 to 865 s each on 16 vCPUs (AMD EPYC)."]}